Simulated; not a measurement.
{"formula": "Sr2Pd3GaAl4", "space_group": "P-4m2", "property": "orbital make-up of the electronic states", "method": {"name": "r²SCAN, with Löwdin's projections of the states", "program": "our DFT code", "known_error": "In our tests on 61 crystals, our DFT code and VASP agreed within 0.05 eV on a centre and 1 point on a share nine times in ten, but another choice of orbitals often changes a share by 10 to 60% of itself, and typically moves a centre by 0.1 eV, or by 0.3 for an early metal's d and 0.7 for a metal's p."}, "notes": ["Our DFT code projects the states on free atoms' orbitals, made orthogonal by Löwdin's method, and our own script averages over energy, so counts and shares are approximate.", "A shell's centre is the mean energy of the middle 80% of its filled states, over all its element's atoms, and its marks are the means around their 10% and 90% points. Its count includes its share of the bonds, so a formally empty shell has one too.", "Energies are from the Fermi level, and states are counted down to −12 eV, or −17 for Ga 4s, Ga 4p and Al 3p. A shell may have gaps between its marks, so its centre is a mean and needn't be a level. Weight in a distant band can pull a mark far out, and the centre too.", "Densities of states are of both spins, and are converged to about 5%, except beside narrow peaks and in dips. Those at the Fermi level are averaged over about 0.1 eV, so beside a steep edge they take in its tail.", "The rest of the states lies in shells that aren't named, such as most elements' outer s, or in no orbital, as between the atoms. Most metals' empty p shells aren't projected on, so their neighbours' counts and shares take in part of that weight.", "The empty d shell of Sr is projected on for the shares, and not for the counts.", "The d shell of Sr is wide enough to take in part of the neighbours' states, so its weight at the Fermi level can be too high."], "structure": {"cell": {"a": 4.397, "c": 10.492}, "sites": [["Sr", "2g", 0, 0.5, 0.2456], ["Pd", "1a", 0, 0, 0], ["Pd", "2g", 0, 0.5, 0.624], ["Ga", "1b", 0.5, 0.5, 0], ["Al", "1c", 0.5, 0.5, 0.5], ["Al", "1d", 0, 0, 0.5], ["Al", "2g", 0, 0.5, 0.8693]], "relaxed_in": "r²SCAN", "starting_structure": "a calculated one from the Alexandria database"}, "values": {"filled_shells": {"Pd 4d": {"electrons_per_atom": 9.4, "centre_eV": -3.57, "lower_mark_eV": -4.7, "upper_mark_eV": -2.4}, "Ga 4s": {"electrons_per_atom": 1.1, "centre_eV": -6.73, "lower_mark_eV": -8.8, "upper_mark_eV": -2.0}, "Ga 4p": {"electrons_per_atom": 2.5, "centre_eV": -3.02, "lower_mark_eV": -6.2, "upper_mark_eV": -0.6}, "Al 3p": {"electrons_per_atom": 2.2, "centre_eV": -2.73, "lower_mark_eV": -6.2, "upper_mark_eV": -0.3}}, "states_at_the_fermi_level_per_eV_per_atom": 0.57, "mean_states_per_eV_per_atom_in_ranges_from_the_fermi_level": {"−1.5 to 0 eV": 0.43, "−0.3 to 0 eV": 0.49, "0 to 0.3 eV": 0.55, "0 to 1.5 eV": 0.41}, "shares_at_the_fermi_level_percent": {"Al 3p": 46, "Sr 4d": 23, "Pd 4d": 12, "Ga 4p": 6, "Ga 4s": 1, "the rest": 12}, "states_at_the_fermi_level_per_eV_per_atom_of_its_element": {"Sr 4d": 0.66, "Pd 4d": 0.24, "Ga 4s": 0.037, "Ga 4p": 0.37, "Al 3p": 0.66}}, "ground_state": {"method": "r²SCAN", "program": "our DFT code", "energy_above_hull_meV_per_atom": 68, "magnetic_order": "none"}, "notes_on_the_results": {"notes": ["Within 1.5 eV of the Fermi level the density of states, per eV and atom and averaged over about 0.1 eV, is highest (0.59) at +0.10 eV. Within 1.5 eV of the Fermi level it is lowest (0.28) at the upper end of that range."]}, "run_times": {"this_property": ["Our DFT code, r²SCAN single point with density of states, 2 runs (10 atoms, 256 k-points, 1,575-point k-mesh for the density of states): 23 to 28 s each on 16 vCPUs (AMD EPYC).", "Of these, the runs added for the analysis of the shells (methods run: r²SCAN) used 6.1 vCPU-minutes.", "Of these, the runs added for the analysis of the Fermi level (methods run: r²SCAN) used 7.5 vCPU-minutes.", "A calculation may also rest on runs that weren't added for it."]}}